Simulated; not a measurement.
{"formula": "Mg2ScCr3Se8", "space_group": "R-3m", "property": "effective masses", "method": {"name": "r²SCAN without spin–orbit coupling or phonons, as the bare bands' conductivity masses, averaged over each edge's carriers at 300 K", "program": "The DFT code and BoltzTraP2 26.3.1", "known_error": "We have no test on magnets, whose masses depend strongly on the functional."}, "notes": ["A carrier's mass is the harmonic mean over directions.", "The distance to the next band is the least at one k-point, among the states within 0.1 eV of the edge.", "The moments are held in their order, which a real crystal may have lost at 300 K. Another order, even of nearly the same energy, can halve or double a heavy mass.", "The remaining notes are on the crystal's structure and ground state.", "r²SCAN can choose the wrong magnetic order, or give one to a crystal that really has none."], "caution": "The crystal's structure or ground state is in some doubt; see the notes after the results.", "structure": {"cell": {"a": 7.665, "c": 18.763}, "sites": [["Mg", "6c", 0, 0, 0.3758], ["Sc", "3a", 0, 0, 0], ["Cr", "9d", 0.5, 0, 0.5], ["Se", "6c", 0, 0, 0.2376], ["Se", "18h", 0.155, 0.845, 0.0915]], "relaxed_in": "r²SCAN", "starting_structure": "a calculated one, made by putting other elements into a structure from the Materials Project or the Crystallography Open Database and relaxing it with the learned potential PET-OMat"}, "values": {"electron_mass_mₑ": 1.4, "electron_masses_by_direction_mₑ": {"in the ab plane": 0.98, "along c": 6.7}, "electron_density_of_states_mass_mₑ": 4.2, "effective_density_of_conduction_states_at_300_K_per_cm3": 2.2e+20, "distance_to_the_next_conduction_band_of_its_spin_eV": 0.01, "hole_mass_mₑ": 1.3, "hole_masses_by_direction_mₑ": {"in the ab plane": 2.3, "along c": 0.71}, "hole_density_of_states_mass_mₑ": 2.1, "effective_density_of_valence_states_at_300_K_per_cm3": 7.5e+19, "distance_to_the_next_valence_band_of_its_spin_eV": 0.0}, "ground_state": {"method": "r²SCAN", "program": "dft", "energy_above_hull_meV_per_atom": 21, "magnetic_order": "antiferromagnetic"}, "notes_on_the_results": {"notes": ["The magnetic cell is twice as large as the crystal's primitive cell. That folds the bands, so the next band can be the same one, brought from another wavevector.", "The remaining notes are on the crystal's structure and ground state.", "Without a U, the gap in r²SCAN of a compound with moments on an open d shell can be several times too narrow."]}, "run_times": {"this_property": ["r²SCAN single point with band energies, 7 runs (28 atoms, 64 k-points, spin-polarised): from 31 s (bands at 16 k-points) to 4.3 min (bands at 320 k-points) on 16 vCPUs, summing to 15 min.", "BoltzTraP2, band interpolation and Boltzmann transport (28 atoms, 22 bands, 446 irreducible k-points): 13 s on 4 vCPUs (AMD EPYC).", "Together these used 4.0 vCPU-hours."]}}